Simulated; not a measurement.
{"formula": "FeTa2F12", "space_group": "P-1", "property": "shifts of the vibrations at Γ with pressure", "method": {"name": "harmonic modes at Γ, from force constants by displacements in r²SCAN+U+rVV10, in cells with 2% less and more volume, with the shape and atoms relaxed, in the same magnetic order", "program": "The DFT code, with our own scripts for the modes and their slopes", "known_error": "We haven't tested a magnet's slopes against measurement, but in 14 insulators without moments, half of 62 measured slopes, all under 10 cm⁻¹ per GPa, were met within 0.4."}, "notes": ["A Grüneisen parameter is −d ln ν/d ln V, and a slope is that times the frequency over the bulk modulus, both at zero pressure and 0 K.", "In our tests, two codes' Grüneisen parameters differed by up to 0.15 for lines above 170 cm⁻¹, and mostly by up to 0.4 for those from 90 to 150, and none under 90 was compared. For a line near 90 cm⁻¹ that pressure softens fast, they were −5.9 and −4.4.", "Polar modes are taken at their transverse frequencies.", "The cell's angles change too, so the axes' changes needn't add up to the volume's.", "The values leave out spin–orbit coupling.", "The remaining notes are on the crystal's structure and ground state.", "In our tests on five chlorides and bromides, the gap in r²SCAN with a U was up to 1.5 eV too narrow. We have tested no fluoride, whose gap may be several eV too narrow.", "r²SCAN+U+rVV10 can choose the wrong magnetic order, or give one to a crystal that really has none."], "caution": "Some of these results are doubtful; see the notes after them.", "values": {"highest_mode_slope_cm-1_per_GPa": 1.2, "highest_mode_gruneisen_parameter": 0.04, "least_gruneisen_parameter_of_modes_from_50_cm-1": -0.3, "modes": [{"frequency_cm-1": 63, "symmetry": "Ag", "allowed_in": "Raman", "gruneisen_parameter": 1.7, "slope_cm-1_per_GPa": 4.6, "kinetic_energy_and_motion": "Ta 56%, F 44%"}, {"frequency_cm-1": 67, "symmetry": "Ag", "allowed_in": "Raman", "gruneisen_parameter": 1.6, "slope_cm-1_per_GPa": 4.7, "kinetic_energy_and_motion": "Ta 60%, F 40%"}, {"frequency_cm-1": 77, "symmetry": "Ag", "allowed_in": "Raman", "gruneisen_parameter": 2.4, "slope_cm-1_per_GPa": 8.2, "kinetic_energy_and_motion": "Ta 62%, F 38%"}, {"frequency_cm-1": 89, "symmetry": "Au", "allowed_in": "infrared", "gruneisen_parameter": 2.2, "slope_cm-1_per_GPa": 8.6, "kinetic_energy_and_motion": "F 86%"}, {"frequency_cm-1": 93, "symmetry": "Au", "allowed_in": "infrared", "gruneisen_parameter": 2.0, "slope_cm-1_per_GPa": 8.1, "kinetic_energy_and_motion": "F 92%"}, {"frequency_cm-1": 102, "symmetry": "Au", "allowed_in": "infrared", "gruneisen_parameter": 2.9, "slope_cm-1_per_GPa": 12.8, "kinetic_energy_and_motion": "F 95%"}, {"frequency_cm-1": 111, "symmetry": "Ag", "allowed_in": "Raman", "gruneisen_parameter": 2.1, "slope_cm-1_per_GPa": 10.1, "kinetic_energy_and_motion": "F 92%"}, {"frequency_cm-1": 120, "symmetry": "Ag", "allowed_in": "Raman", "gruneisen_parameter": 1.8, "slope_cm-1_per_GPa": 9.4, "kinetic_energy_and_motion": "F 94%"}, {"frequency_cm-1": 139, "symmetry": "Au", "allowed_in": "infrared", "gruneisen_parameter": -0.1, "slope_cm-1_per_GPa": -0.8, "kinetic_energy_and_motion": "F 93%"}, {"frequency_cm-1": 143, "symmetry": "Au", "allowed_in": "infrared", "gruneisen_parameter": -0.3, "slope_cm-1_per_GPa": -1.6, "kinetic_energy_and_motion": "F 88%"}, {"frequency_cm-1": 143, "symmetry": "Ag", "allowed_in": "Raman", "gruneisen_parameter": 1.4, "slope_cm-1_per_GPa": 8.9, "kinetic_energy_and_motion": "F 96%"}, {"frequency_cm-1": 153, "symmetry": "Ag", "allowed_in": "Raman", "gruneisen_parameter": 1.4, "slope_cm-1_per_GPa": 9.2, "kinetic_energy_and_motion": "F 94%"}, {"frequency_cm-1": 171, "symmetry": "Ag", "allowed_in": "Raman", "gruneisen_parameter": 0.91, "slope_cm-1_per_GPa": 6.9, "kinetic_energy_and_motion": "F 95%"}, {"frequency_cm-1": 173, "symmetry": "Au", "allowed_in": "infrared", "gruneisen_parameter": 0.26, "slope_cm-1_per_GPa": 2.0, "kinetic_energy_and_motion": "F 61%, Fe 27%"}, {"frequency_cm-1": 174, "symmetry": "Au", "allowed_in": "infrared", "gruneisen_parameter": 0.49, "slope_cm-1_per_GPa": 3.7, "kinetic_energy_and_motion": "F 73%, Fe 22%"}, {"frequency_cm-1": 184, "symmetry": "Au", "allowed_in": "infrared", "gruneisen_parameter": -0.14, "slope_cm-1_per_GPa": -1.1, "kinetic_energy_and_motion": "F 53%, Fe 27%, Ta 20%"}, {"frequency_cm-1": 190, "symmetry": "Au", "allowed_in": "infrared", "gruneisen_parameter": 0.0, "slope_cm-1_per_GPa": 0.0, "kinetic_energy_and_motion": "F 77%, Ta 21%"}, {"frequency_cm-1": 195, "symmetry": "Ag", "allowed_in": "Raman", "gruneisen_parameter": 0.43, "slope_cm-1_per_GPa": 3.7, "kinetic_energy_and_motion": "F 88%"}, {"frequency_cm-1": 218, "symmetry": "Ag", "allowed_in": "Raman", "gruneisen_parameter": 0.85, "slope_cm-1_per_GPa": 8.1, "kinetic_energy_and_motion": "F 90%"}, {"frequency_cm-1": 223, "symmetry": "Au", "allowed_in": "infrared", "gruneisen_parameter": 0.01, "slope_cm-1_per_GPa": 0.1, "kinetic_energy_and_motion": "F 62%, Fe 24%"}, {"frequency_cm-1": 242, "symmetry": "Ag", "allowed_in": "Raman", "gruneisen_parameter": 0.56, "slope_cm-1_per_GPa": 5.9, "kinetic_energy_and_motion": "F 90%"}, {"frequency_cm-1": 245, "symmetry": "Au", "allowed_in": "infrared", "gruneisen_parameter": 0.3, "slope_cm-1_per_GPa": 3.2, "kinetic_energy_and_motion": "F 64%, Fe 29%"}, {"frequency_cm-1": 253, "symmetry": "Ag", "allowed_in": "Raman", "gruneisen_parameter": 0.52, "slope_cm-1_per_GPa": 5.8, "kinetic_energy_and_motion": "F 86%"}, {"frequency_cm-1": 268, "symmetry": "Au", "allowed_in": "infrared", "gruneisen_parameter": 0.41, "slope_cm-1_per_GPa": 4.9, "kinetic_energy_and_motion": "F 84%"}, {"frequency_cm-1": 287, "symmetry": "Ag", "allowed_in": "Raman", "gruneisen_parameter": 0.61, "slope_cm-1_per_GPa": 7.7, "kinetic_energy_and_motion": "F 100%"}, {"frequency_cm-1": 300, "symmetry": "Au", "allowed_in": "infrared", "gruneisen_parameter": 0.85, "slope_cm-1_per_GPa": 11.2, "kinetic_energy_and_motion": "F 53%, Fe 43%"}, {"frequency_cm-1": 302, "symmetry": "Ag", "allowed_in": "Raman", "gruneisen_parameter": 0.54, "slope_cm-1_per_GPa": 7.2, "kinetic_energy_and_motion": "F 99%"}, {"frequency_cm-1": 313, "symmetry": "Ag", "allowed_in": "Raman", "gruneisen_parameter": 0.67, "slope_cm-1_per_GPa": 9.2, "kinetic_energy_and_motion": "F 95%"}, {"frequency_cm-1": 314, "symmetry": "Au", "allowed_in": "infrared", "gruneisen_parameter": 0.7, "slope_cm-1_per_GPa": 9.6, "kinetic_energy_and_motion": "F 80%, Fe 17%"}, {"frequency_cm-1": 340, "symmetry": "Au", "allowed_in": "infrared", "gruneisen_parameter": 0.59, "slope_cm-1_per_GPa": 8.8, "kinetic_energy_and_motion": "F 74%, Fe 23%"}, {"frequency_cm-1": 461, "symmetry": "Ag", "allowed_in": "Raman", "gruneisen_parameter": 0.19, "slope_cm-1_per_GPa": 3.8, "kinetic_energy_and_motion": "F 96%; stretches Ta–F"}, {"frequency_cm-1": 489, "symmetry": "Au", "allowed_in": "infrared", "gruneisen_parameter": 0.13, "slope_cm-1_per_GPa": 2.9, "kinetic_energy_and_motion": "F 95%; stretches Ta–F"}, {"frequency_cm-1": 503, "symmetry": "Ag", "allowed_in": "Raman", "gruneisen_parameter": 0.31, "slope_cm-1_per_GPa": 6.9, "kinetic_energy_and_motion": "F 95%; stretches Ta–F"}, {"frequency_cm-1": 517, "symmetry": "Au", "allowed_in": "infrared", "gruneisen_parameter": 0.26, "slope_cm-1_per_GPa": 6.0, "kinetic_energy_and_motion": "F 95%; stretches Ta–F"}, {"frequency_cm-1": 555, "symmetry": "Au", "allowed_in": "infrared", "gruneisen_parameter": 0.21, "slope_cm-1_per_GPa": 5.1, "kinetic_energy_and_motion": "F 89%; stretches Ta–F"}, {"frequency_cm-1": 625, "symmetry": "Ag", "allowed_in": "Raman", "gruneisen_parameter": 0.11, "slope_cm-1_per_GPa": 3.0, "kinetic_energy_and_motion": "F 90%; stretches Ta–F"}, {"frequency_cm-1": 658, "symmetry": "Ag", "allowed_in": "Raman", "gruneisen_parameter": 0.03, "slope_cm-1_per_GPa": 0.9, "kinetic_energy_and_motion": "F 91%; stretches Ta–F"}, {"frequency_cm-1": 661, "symmetry": "Au", "allowed_in": "infrared", "gruneisen_parameter": 0.07, "slope_cm-1_per_GPa": 1.9, "kinetic_energy_and_motion": "F 91%; stretches Ta–F"}, {"frequency_cm-1": 677, "symmetry": "Au", "allowed_in": "infrared", "gruneisen_parameter": 0.11, "slope_cm-1_per_GPa": 3.2, "kinetic_energy_and_motion": "F 92%; stretches Ta–F"}, {"frequency_cm-1": 682, "symmetry": "Ag", "allowed_in": "Raman", "gruneisen_parameter": 0.08, "slope_cm-1_per_GPa": 2.5, "kinetic_energy_and_motion": "F 91%; stretches Ta–F"}, {"frequency_cm-1": 728, "symmetry": "Au", "allowed_in": "infrared", "gruneisen_parameter": 0.07, "slope_cm-1_per_GPa": 2.3, "kinetic_energy_and_motion": "F 97%; stretches Ta–F"}, {"frequency_cm-1": 734, "symmetry": "Ag", "allowed_in": "Raman", "gruneisen_parameter": 0.04, "slope_cm-1_per_GPa": 1.2, "kinetic_energy_and_motion": "F 95%; stretches Ta–F"}], "bulk_modulus_GPa": 23, "percent_change_of_axes_for_1_percent_of_volume": {"a": 0.43, "b": 0.22, "c": 0.38}}, "structure": {"cell": {"a": 4.951, "b": 5.443, "c": 8.731, "alpha": 74.61, "beta": 90.15, "gamma": 63.06}, "sites": [["Fe", "1a", 0, 0, 0], ["Ta", "2i", 0.2586, 0.517, 0.7266], ["F", "2i", 0.0323, 0.2608, 0.4528], ["F", "2i", 0.0061, 0.7308, 0.8663], ["F", "2i", 0.0719, 0.2655, 0.7994], ["F", "2i", 0.4511, 0.742, 0.0688], ["F", "2i", 0.4515, 0.7441, 0.71], ["F", "2i", 0.4608, 0.7357, 0.3711]], "relaxed_in": "r²SCAN+U+rVV10 (U = 2.5 eV on Fe)", "starting_structure": "a guess, made by putting other elements into another crystal's structure, and relaxing or resizing it with learned potentials"}, "ground_state": {"method": "r²SCAN+U+rVV10", "program": "dft", "energy_above_hull_meV_per_atom": 0, "magnetic_order": "ferromagnetic", "kind_of_order_is_decided_in_this_method": false}, "notes_on_the_results": {"notes": ["Those differ slightly, which adds to the error of any difference between the runs, and can by itself fail a check.", "A separate calculation of its harmonic spectrum, by frozen waves, found no imaginary mode at its own wavevectors.", "The remaining notes are on the crystal's structure and ground state.", "The magnetic order is undecided, since the lowest states are too close to rank with confidence.", "The gap depends on the order: in r²SCAN+U+rVV10 and on the same k-points, another state, with opposed spins and no net moment, has a gap that is 0.05 eV wider."]}, "run_times": {"this_property": ["r²SCAN+U+rVV10 relaxation in a fixed cell, 11 runs (15 atoms, 224 k-points, spin-polarised): from 45 s (1 step) to 2.6 min (6 steps) on 16 vCPUs (AMD EPYC), summing to 20 min.", "r²SCAN+U+rVV10 finite-difference Γ-point phonons with their ground state, 2 runs (15 atoms, 60 k-points, spin-polarised): 5.5 to 6.1 min each on 16 vCPUs (AMD EPYC).", "r²SCAN+U+rVV10 finite-difference Γ-point phonons with their ground state (15 atoms, 60 k-points, spin-polarised): 54 min on 16 vCPUs (Intel Xeon).", "Together these used 23 vCPU-hours."]}}